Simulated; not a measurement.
{"material": "amorphous Zr₃₈Nb₃₃Hf₂₉ oxide", "nominal_atomic_percent": {"Hf": 9.16, "Nb": 10.43, "O": 68.4, "Zr": 12.01}, "how_its_cells_were_made": "The learned potential PET-MAD-S 1.6 cooled 6 melts of about 99 atoms (starting temperature 4200 to 4500 K) at 93 to 99 K/ps, with its pressure corrected to DFT's, to 45% of their starting temperature, and then to 300 K in a few ps. VASP, in r²SCAN+rVV10 without spin, then relaxed each glass's atoms and volume at 0 K. Springs kept the hot anions from pairing. So fast a quench leaves more disorder than a real glass has, and the composition may really crystallise or unmix.", "cell": "Number 1 of 6. One cell's values scatter about the glass's.", "atoms_in_the_cell": {"Hf": 9, "Nb": 10, "O": 67, "Zr": 12}, "structure": {"method": "A learned potential's quench, last relaxed in r²SCAN+rVV10 by our DFT code.", "cubic_cell_side_angstrom": 10.717, "positions_angstrom": {"Hf": [[7.11, 2.78, 0.99], [0.92, 9.71, 1.71], [5.29, 5.37, 2.89], [6.34, 2.39, 4.65], [3.25, 4.51, 7.36], [1.22, 9.28, 4.97], [2.75, 8.27, 8.38], [1.74, 0.67, 9.76], [8.23, 5.91, 0.82]], "Nb": [[10.41, 2.67, 1.15], [9.25, 0.66, 6.5], [9.65, 3.83, 4.81], [4.37, 7.37, 5.53], [7.35, 8.46, 6.74], [3.93, 10.45, 4.0], [6.82, 3.53, 8.22], [0.98, 5.9, 9.43], [0.91, 6.14, 5.97], [4.22, 0.89, 1.17]], "O": [[4.39, 7.32, 7.45], [9.48, 1.38, 8.19], [2.72, 10.34, 0.7], [2.72, 10.22, 8.46], [7.36, 5.22, 9.5], [8.95, 3.91, 0.73], [2.23, 4.06, 9.31], [2.96, 1.94, 0.03], [1.19, 4.36, 6.88], [7.7, 10.42, 7.2], [6.74, 4.71, 1.64], [1.74, 5.83, 0.46], [2.5, 6.21, 8.38], [2.97, 5.78, 5.72], [9.96, 8.57, 1.34], [1.77, 1.72, 7.96], [8.44, 8.28, 5.23], [5.0, 9.92, 2.53], [10.34, 4.58, 9.13], [5.16, 3.69, 3.87], [9.67, 5.58, 5.8], [8.86, 8.19, 8.12], [2.05, 10.24, 3.37], [0.51, 7.35, 4.35], [10.2, 2.46, 6.03], [7.95, 9.69, 10.47], [6.2, 8.8, 8.5], [4.11, 8.03, 9.94], [7.03, 6.63, 7.29], [3.7, 2.87, 6.48], [0.16, 0.94, 1.93], [6.52, 2.5, 6.73], [7.61, 7.19, 2.34], [5.2, 4.66, 8.11], [0.74, 4.79, 4.31], [10.66, 10.24, 6.25], [9.63, 6.64, 10.11], [0.3, 10.2, 10.38], [3.34, 5.34, 2.28], [8.29, 1.05, 4.87], [9.87, 6.07, 2.27], [6.86, 7.31, 10.69], [5.02, 0.82, 8.39], [5.01, 0.81, 5.16], [3.42, 8.41, 4.31], [5.71, 8.76, 5.73], [1.18, 7.91, 9.63], [4.99, 2.72, 0.94], [8.49, 3.99, 7.53], [1.81, 7.8, 2.03], [5.06, 7.38, 1.97], [8.68, 1.47, 1.03], [1.85, 7.97, 6.47], [6.96, 1.77, 2.78], [1.2, 3.78, 1.6], [3.68, 1.33, 2.89], [0.1, 6.6, 7.66], [4.38, 5.53, 10.57], [9.79, 2.86, 3.17], [2.79, 10.43, 5.72], [6.99, 2.29, 9.66], [7.84, 3.87, 4.69], [5.69, 10.68, 0.3], [7.86, 9.66, 2.69], [0.32, 2.2, 10.14], [10.34, 9.74, 3.58], [5.54, 6.29, 4.63]], "Zr": [[8.89, 0.67, 2.91], [3.13, 4.0, 0.43], [9.21, 7.96, 3.3], [6.55, 8.85, 1.39], [5.68, 6.68, 9.13], [3.61, 1.0, 7.04], [1.1, 5.82, 2.6], [9.66, 8.74, 10.0], [0.16, 2.93, 8.08], [3.43, 7.2, 0.9], [8.89, 5.97, 8.08], [6.63, 10.64, 9.1]]}}, "density": {"method": "The volume that VASP's r²SCAN+rVV10 gave after the learned potential's quench.", "known_error": "It was 4% from the measured density (root mean square) in 45 oxide glasses and dense films.", "g_per_cm3": 6.34}, "thermal_conductivity": {"method": "Calculated by the harmonic theory of Allen and Feldman, in r²SCAN+rVV10 without spin, by our plane-wave PAW DFT code. That relaxed the cell's atoms again at its volume, to 0.003 eV/Å, and found its force constants by perturbation theory, at 500 eV and Γ. They were interpolated to 4×4×4 wavevectors, with the long-ranged forces of the Born charges. A mode's diffusivity sums its couplings to the others by the heat flux, and we gave that sum's delta function a Gaussian's standard deviation of 1.2 meV, which is four spacings of the lower half of the modes. The modes have Bose–Einstein statistics, and the structure is frozen at every temperature. Anharmonicity, the long free paths of sound waves, any electrons' heat and a film's interfaces are left out.", "known_error": "It usually reads low, and it failed its check on films. For about 55 bulk oxide glasses at room temperature, it gave a median 0.8 of the measured value, and 0.65 to 1.1 for eight in ten. About a quarter of those were measured as diffusivities, which we multiplied by our own heat capacities. For 19 oxide and nitride films the median was 0.8 too, but that range was 0.5 to 1.6, and it predicted the changes between one laboratory's films no better than assuming none. In–Zn and In–Ga–Zn oxides read 0.45 to 0.75, and no oxide of Hf or Zr could be checked. Other temperatures are nearly unchecked, and the cold values can be much lower still, as Si₃N₄'s was at 100 K.", "at_300_k_w_per_m_k": 0.877, "along_x_y_and_z_at_300_k_w_per_m_k": [0.856, 0.894, 0.88], "by_temperature_w_per_m_k": {"100 K": 0.409, "150 K": 0.584, "200 K": 0.715, "250 K": 0.809, "300 K": 0.877, "400 K": 0.962, "500 K": 1.01, "600 K": 1.04}}, "dielectric_response": {"method": "Perturbation theory in r²SCAN+rVV10 by our DFT code, on a shifted 2×2×2 mesh, with the ions' part from the harmonic modes at Γ. One soft mode can dominate that part in a cell.", "known_error": "These weren't themselves checked against measurements. In 356 oxide cells both constants were a median 2% above those of a method in VASP, whose static constant erred by about 25% against measured oxides. That one was 1.6 to 1.8 times too high for five of nine films with much La or Zr, and only 0.4 to 0.6 of the four highest measured constants, those of Nb₂O₅, SrTa₂O₆, LaLuO₃ and a bismuth borate.", "electronic_dielectric_constant": 4.76, "static_dielectric_constant": 23.0, "mean_born_charges_e": {"Hf": 5.31, "Nb": 5.93, "O": -2.55, "Zr": 5.32}}, "run_times": ["r²SCAN+rVV10 relaxation, perturbation theory with a field and Allen–Feldman sums in our DFT code (98 atoms): 552 s on 16 vCPUs (AMD EPYC)."]}